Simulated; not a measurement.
{"formula": "La5Ni6", "space_group": "Cmmm", "property": "electric field gradients and quadrupole couplings", "method": {"name": "r²SCAN", "program": "our DFT code", "known_error": "In our tests on 74 crystals, 83 quadrupole couplings of various elements lay typically 10% from the measured ones, and within 25% four times in five, though small ones can be far off."}, "notes": ["The gradients are for atoms at rest. Vzz is the tensor's principal value of largest size. A coupling is the size of eQVzz/h, for the isotope's tabulated quadrupole moment Q (Stone, IAEA, INDC(NDS)-0833, 2021). A site's number counts its element's sites in the structure's order."], "caution": "Some of these results are doubtful; see the notes after them.", "structure": {"cell": {"a": 4.201, "b": 28.977, "c": 3.935}, "sites": [["La", "2a", 0, 0, 0], ["La", "4i", 0, 0.3894, 0], ["La", "4j", 0, 0.199, 0.5], ["Ni", "4i", 0, 0.277, 0], ["Ni", "4j", 0, 0.0856, 0.5], ["Ni", "4j", 0, 0.4594, 0.5]], "relaxed_in": "r²SCAN", "starting_structure": "a calculated one from the Alexandria database"}, "values": {"sites": {"La1": {"Vzz_1e21_V_per_m2": -6.93, "asymmetry": 0.29, "Vzz_axis": "along c", "isotope": "139La", "quadrupole_coupling_size_MHz": 34.5, "highest_NQR_line_MHz": 7.34}, "La2": {"Vzz_1e21_V_per_m2": 2.96, "asymmetry": 0.19, "Vzz_axis": "along b", "isotope": "139La", "quadrupole_coupling_size_MHz": 14.7, "highest_NQR_line_MHz": 3.15}, "La3": {"Vzz_1e21_V_per_m2": 3.74, "asymmetry": 0.45, "Vzz_axis": "along b (towards a neighbouring Ni)", "isotope": "139La", "quadrupole_coupling_size_MHz": 18.6, "highest_NQR_line_MHz": 3.91}, "Ni1": {"Vzz_1e21_V_per_m2": 4.03, "asymmetry": 0.05, "isotope": "61Ni", "quadrupole_coupling_size_MHz": 15.8, "highest_NQR_line_MHz": 7.89}, "Ni2": {"Vzz_1e21_V_per_m2": 3.45, "asymmetry": 0.15, "isotope": "61Ni", "quadrupole_coupling_size_MHz": 13.5, "highest_NQR_line_MHz": 6.79}, "Ni3": {"Vzz_1e21_V_per_m2": -3.96, "asymmetry": 1.0, "isotope": "61Ni", "quadrupole_coupling_size_MHz": 15.5, "highest_NQR_line_MHz": 8.95}}}, "ground_state": {"method": "r²SCAN", "program": "our DFT code", "energy_above_hull_meV_per_atom": 9, "magnetic_order": "none"}, "notes_on_the_results": {"notes": ["The gradient at Ni1, Ni2 and Ni3 is less sure than the known error says. In our repeats of gradients over 0.3 × 10²¹ V/m² that passed our other checks, our DFT code's and VASP's sizes differed by over a quarter at 17 of 48 sites of Ni and 12 of 44 of Ir, against 4% of all others.", "At Ni1, Ni2 and Ni3, a coarser mesh of k-points may change the gradient by up to a quarter, or by 0.04 × 10²¹ V/m² where it is small.", "Where the asymmetry is near 1, Vzz's sign and axis say little."]}, "run_times": {"this_property": ["Our DFT code, r²SCAN single point with electric field gradients (11 atoms, 720 k-points): 21 s on 16 vCPUs (AMD EPYC).", "Our DFT code, r²SCAN single point with electric field gradients (11 atoms, 384 k-points): 50 s on 4 vCPUs (AMD EPYC).", "Together these used 8.9 vCPU-minutes."]}}